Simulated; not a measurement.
{"material": "amorphous Y₀.₈Si₀.₂O₁.₆ on monolayer MoSe₂", "family": "amorphous insulators on monolayer channels", "design": {"channel": "MoSe2", "host": "Y", "guest": "Si", "share": 0.2, "nitrogen": 0}, "what": "one periodic stack of amorphous Y₀.₈Si₀.₂O₁.₆ and monolayer MoSe₂, with two interfaces", "formula": "Mo12Y36H8O76Se24Si9", "method": "A stack is periodic, with one perfect trigonal prismatic sheet of 12 formula units between the two faces of a film of the insulator. The film was melted and quenched alone by the learned potential PET-MAD, with every mass set to 25 u, and four hydrogens on each face, which extra anions balance (two H₂O in an oxide). Restraints kept it within 21 Å, the anions apart, and each hydrogen on an anion near its face. That potential, with D3's dispersion, laid the sheet on the film and set the stack's height. Then r²SCAN+rVV10 relaxed its atoms for up to about eight steps at Γ, and r²SCAN at one other k-point lined up the sheet and the film's middle by the potentials at their atoms. The insulator's edges are medians over 6 cells of the glass alone, which PET-MAD quenched and r²SCAN relaxed. They are from PBE0 with 1/ε∞ of exact exchange, in one snapshot of PET-MAD's zero-point and 300 K vibrations. The sheet is cut from the 2H crystal, as r²SCAN+rVV10 relaxes that. Its edges are the free sheet's in HSE06, each moved as spin–orbit coupling moves r²SCAN's. The code is our DFT code, but for the crystal, the spin–orbit shifts and the glass's ε∞, which are VASP's.", "check_against_measurements": {"summary": "This method failed its check, against 20 barriers for holes by photoemission on MoS₂ and WS₂ of one or more layers. A change of insulator was 1.31 eV off (root mean square), where 0.5 was allowed and predicting no change gives 1.28. The values were 1.0 eV off, and the worst, one each of TiO₂ and ZnO, 2.5 eV. Three changes of channel on silica were 0.95 eV off, against 0.57. Six conduction edges by internal photoemission were from 0.4 eV too low to 1.4 eV too high. These figures are from before hydrogen was tethered to the anions in the melt. The channel's gap, which the barrier for electrons subtracts, is unchecked, as are the density, the permittivity and the bonds.", "properties": {}}, "caveats": ["The barriers rest on the dipoles of the film's faces, which the potential and the assumed amount of hydrogen set, and the standard errors leave that out. The potential feels no long-range field, and nothing keeps a film unpolarised. So a stack's barriers are for the film's middle, between faces whose own can differ by 2 eV. An insulator that is grown on a sheet may meet it quite differently, and its screening of the sheet's gap isn't included.", "A stack has a gap if r²SCAN gives it over 0.3 eV at its one k-point. The others are averaged in, and the mean is unsound if they are the majority.", "By our own rule, a cell is partly crystallised if its cations' strongest Bragg peak is over half a perfect crystal's. Glassy ones have 0.15 to 0.4 of it, and some lie between.", "The hybrid's gaps of these glasses can miss those of real films by about 2 eV either way. Silica's is 9.9 eV against a measured 8.9 (Afanas'ev and Stesmans, 2000).", "The quick quench leaves defects in some films, such as molecules of water, or silicon with under four anions."], "this_stack": {"electron_barrier_ev": 2.785, "hole_barrier_ev": 1.687, "r2scan_gap_at_one_k_point_ev": 1.924}, "mean_of_all_stacks": {"electron_barrier_ev": 2.972, "hole_barrier_ev": 1.5, "percent_with_a_gap": 100.0}, "partly_crystallised": false, "strongest_bragg_peak_of_the_cations": 0.244, "closest_pair_across_without_hydrogen": {"atoms": "Se–O", "angstrom": 2.96}, "hydrogens_on_no_anion": 0, "oxygens_with_two_or_more_hydrogens": 0, "silicons_with_under_four_anions": 0, "quench_ps": 14.7, "structure_from_learned_potential": {"lattice_angstrom": [[11.46, 0.0, 0.0], [-5.73, 9.924, 0.0], [0.0, 0.0, 23.573]], "sites_fractional": [["Mo", 0.1508, 0.6528, 0.0726], ["Se", 0.8156, 0.3177, 0.0036], ["Se", 0.8198, 0.3213, 0.1441], ["Mo", 0.3184, 0.9838, 0.0749], ["Se", 0.9843, 0.6536, 0.0031], ["Se", 0.9848, 0.6522, 0.1438], ["Mo", 0.1512, 0.1515, 0.0743], ["Se", 0.8181, 0.8185, 0.003], ["Se", 0.8187, 0.8203, 0.1438], ["Mo", 0.3182, 0.4867, 0.074], ["Se", 0.9865, 0.152, 0.0028], ["Se", 0.9821, 0.1543, 0.1418], ["Mo", 0.4837, 0.8185, 0.0731], ["Se", 0.1531, 0.4864, 0.0025], ["Se", 0.149, 0.4862, 0.1423], ["Mo", 0.4857, 0.3192, 0.0758], ["Se", 0.1523, 0.9855, 0.0044], ["Se", 0.1519, 0.9839, 0.1441], ["Mo", 0.6523, 0.6534, 0.0741], ["Se", 0.3193, 0.3181, 0.0048], ["Se", 0.317, 0.3198, 0.1449], ["Mo", 0.8172, 0.985, 0.0728], ["Se", 0.4849, 0.6517, 0.0033], ["Se", 0.486, 0.6543, 0.1434], ["Mo", 0.652, 0.1524, 0.0748], ["Se", 0.3181, 0.8204, 0.0027], ["Se", 0.3166, 0.8154, 0.1439], ["Mo", 0.8186, 0.4866, 0.0738], ["Se", 0.484, 0.1515, 0.0058], ["Se", 0.4858, 0.1511, 0.1458], ["Mo", 0.9845, 0.8186, 0.0739], ["Se", 0.6502, 0.4851, 0.0048], ["Se", 0.6535, 0.4879, 0.1449], ["Mo", 0.9842, 0.3204, 0.0723], ["Se", 0.6506, 0.9864, 0.0031], ["Se", 0.6501, 0.9846, 0.1428], ["O", 0.8462, 0.3966, 0.4865], ["Y", 0.1271, 0.0462, 0.4092], ["O", 0.7736, 0.0223, 0.7602], ["O", 0.9712, 0.8514, 0.3624], ["Si", 0.959, 0.0852, 0.5003], ["Y", 0.1188, 0.4291, 0.713], ["Y", 0.4463, 0.2441, 0.5074], ["O", 0.2248, 0.4947, 0.4539], ["O", 0.3769, 0.3335, 0.6707], ["O", 0.0136, 0.5069, 0.665], ["Y", 0.6718, 0.8842, 0.5532], ["O", 0.4718, 0.0529, 0.6671], ["Y", 0.4277, 0.59, 0.418], ["O", 0.0429, 0.3168, 0.2807], ["O", 0.1063, 0.5593, 0.5453], ["O", 0.0851, 0.1667, 0.3529], ["Y", 0.4015, 0.9574, 0.5803], ["O", 0.8328, 0.4718, 0.8859], ["O", 0.2289, 0.1141, 0.8797], ["Y", 0.9692, 0.8061, 0.5498], ["O", 0.6285, 0.3248, 0.439], ["Y", 0.1853, 0.098, 0.6542], ["O", 0.5152, 0.0715, 0.5039], ["Y", 0.8814, 0.0978, 0.308], ["O", 0.0271, 0.8901, 0.6366], ["O", 0.6239, 0.6951, 0.7239], ["O", 0.8399, 0.5159, 0.3864], ["O", 0.508, 0.309, 0.8977], ["O", 0.3258, 0.1541, 0.2986], ["O", 0.705, 0.4372, 0.7942], ["Si", 0.3802, 0.4404, 0.6246], ["O", 0.5274, 0.5806, 0.6208], ["O", 0.3383, 0.1467, 0.4314], ["Y", 0.5296, 0.1126, 0.2885], ["Y", 0.8393, 0.3724, 0.317], ["O", 0.2216, 0.036, 0.7359], ["O", 0.875, 0.2596, 0.3811], ["Y", 0.3958, 0.0035, 0.7552], ["O", 0.653, 0.4586, 0.6874], ["O", 0.5982, 0.6915, 0.3601], ["O", 0.6359, 0.5984, 0.8394], ["O", 0.3267, 0.5825, 0.7561], ["O", 0.9593, 0.9497, 0.4762], ["O", 0.0395, 0.0546, 0.2549], ["Si", 0.1753, 0.713, 0.5251], ["Y", 0.2589, 0.6871, 0.2938], ["O", 0.0896, 0.746, 0.4782], ["Y", 0.0998, 0.3639, 0.3877], ["O", 0.973, 0.2916, 0.5796], ["O", 0.031, 0.1627, 0.7975], ["Y", 0.4727, 0.3229, 0.3742], ["O", 0.3879, 0.2926, 0.8022], ["O", 0.7401, 0.2822, 0.6453], ["O", 0.8322, 0.1918, 0.8462], ["Y", 0.0417, 0.6951, 0.381], ["O", 0.1782, 0.8026, 0.5819], ["Y", 0.86, 0.6439, 0.8261], ["O", 0.808, 0.0643, 0.4999], ["O", 0.5979, 0.7331, 0.4826], ["O", 0.2953, 0.5215, 0.2568], ["Y", 0.5775, 0.8662, 0.3332], ["O", 0.3279, 0.4012, 0.3567], ["Y", 0.6903, 0.823, 0.7995], ["Y", 0.0654, 0.7253, 0.6679], ["Y", 0.6076, 0.565, 0.529], ["O", 0.5577, 0.0474, 0.3788], ["O", 0.7666, 0.77, 0.5746], ["O", 0.0838, 0.7893, 0.8237], ["O", 0.4329, 0.8899, 0.274], ["Y", 0.5409, 0.273, 0.6407], ["O", 0.0693, 0.2116, 0.6638], ["Y", 0.3769, 0.9256, 0.4276], ["Y", 0.714, 0.1695, 0.4448], ["O", 0.2225, 0.7839, 0.7333], ["O", 0.275, 0.7277, 0.8318], ["O", 0.499, 0.7203, 0.8457], ["O", 0.73, 0.9079, 0.2637], ["O", 0.345, 0.1228, 0.5873], ["O", 0.7383, 0.1693, 0.2773], ["O", 0.6135, 0.3827, 0.5624], ["Y", 0.2294, 0.283, 0.2822], ["O", 0.073, 0.2189, 0.4694], ["O", 0.442, 0.1036, 0.8407], ["O", 0.8918, 0.6603, 0.7265], ["O", 0.3757, 0.7485, 0.3781], ["O", 0.6306, 0.1815, 0.7584], ["Y", 0.8829, 0.4305, 0.5801], ["Si", 0.8952, 0.1623, 0.7845], ["O", 0.0817, 0.535, 0.3483], ["Y", 0.5375, 0.466, 0.7613], ["Si", 0.9581, 0.1618, 0.6135], ["O", 0.0138, 0.091, 0.5662], ["O", 0.8788, 0.8489, 0.8267], ["O", 0.2174, 0.9123, 0.3749], ["Y", 0.8233, 0.4246, 0.7225], ["O", 0.9091, 0.2775, 0.74], ["O", 0.8048, 0.0481, 0.6261], ["O", 0.0383, 0.55, 0.7801], ["Si", 0.7745, 0.4642, 0.4492], ["Y", 0.0885, 0.0034, 0.8117], ["O", 0.3334, 0.7933, 0.5076], ["O", 0.7702, 0.9682, 0.3802], ["O", 0.1017, 0.7393, 0.2827], ["Y", 0.6801, 0.0867, 0.6883], ["Y", 0.7582, 0.6701, 0.6602], ["O", 0.8906, 0.6226, 0.6012], ["Y", 0.6672, 0.267, 0.8441], ["Y", 0.4568, 0.7031, 0.6789], ["Si", 0.393, 0.7135, 0.8003], ["O", 0.4838, 0.4421, 0.4574], ["Y", 0.1391, 0.9371, 0.2902], ["Si", 0.3778, 0.2003, 0.8554], ["O", 0.483, 0.8432, 0.7553], ["O", 0.3445, 0.3804, 0.5608], ["O", 0.7846, 0.6028, 0.4762], ["Si", 0.1466, 0.7064, 0.793], ["Y", 0.7763, 0.7935, 0.4083], ["O", 0.5239, 0.8654, 0.6168], ["O", 0.6249, 0.3216, 0.3164], ["O", 0.2802, 0.5002, 0.6414], ["Y", 0.1702, 0.4071, 0.5333], ["H", 0.3777, 0.5616, 0.2351], ["H", 0.7019, 0.9219, 0.2271], ["H", 0.9974, 0.0204, 0.2187], ["H", 0.0722, 0.3856, 0.252], ["H", 0.5346, 0.4031, 0.8928], ["H", 0.5749, 0.6209, 0.8594], ["H", 0.8999, 0.2254, 0.8756], ["H", 0.8922, 0.4846, 0.9169]]}, "structure_after_r2scan": {"lattice_angstrom": [[11.46, 0.0, 0.0], [-5.73, 9.924, 0.0], [0.0, 0.0, 23.573]], "sites_fractional": [["Mo", 0.1304, 0.6361, 0.0685], ["Se", 0.7942, 0.3015, 0.9982], ["Se", 0.7986, 0.3035, 0.1395], ["Mo", 0.2975, 0.9674, 0.0701], ["Se", 0.9636, 0.6371, 0.9988], ["Se", 0.9638, 0.6352, 0.1398], ["Mo", 0.1307, 0.1355, 0.0694], ["Se", 0.7974, 0.8015, 0.9979], ["Se", 0.7975, 0.8038, 0.1398], ["Mo", 0.2966, 0.4689, 0.0692], ["Se", 0.965, 0.1353, 0.9975], ["Se", 0.9607, 0.1367, 0.1376], ["Mo", 0.4627, 0.802, 0.0683], ["Se", 0.1313, 0.4699, 0.9976], ["Se", 0.128, 0.4682, 0.1385], ["Mo", 0.4641, 0.303, 0.0706], ["Se", 0.1313, 0.9685, 0.9992], ["Se", 0.1312, 0.9675, 0.1399], ["Mo", 0.6317, 0.6367, 0.0694], ["Se", 0.2981, 0.3021, 0.9993], ["Se", 0.2957, 0.3029, 0.1406], ["Mo", 0.7964, 0.9683, 0.0678], ["Se", 0.4638, 0.6348, 0.9982], ["Se", 0.4648, 0.637, 0.1386], ["Mo", 0.6306, 0.1358, 0.0696], ["Se", 0.2967, 0.8031, 0.9978], ["Se", 0.2966, 0.7994, 0.14], ["Mo", 0.7971, 0.4694, 0.0691], ["Se", 0.4626, 0.1353, 0.0002], ["Se", 0.4651, 0.1354, 0.1411], ["Mo", 0.9635, 0.8023, 0.0696], ["Se", 0.6305, 0.4698, 0.9999], ["Se", 0.6322, 0.4708, 0.1405], ["Mo", 0.9628, 0.3028, 0.0675], ["Se", 0.6293, 0.9693, 0.9978], ["Se", 0.6296, 0.968, 0.1384], ["O", 0.8529, 0.4012, 0.4888], ["Y", 0.1346, 0.053, 0.4119], ["O", 0.7752, 0.0207, 0.7595], ["O", 0.9791, 0.8595, 0.3643], ["Si", 0.9657, 0.0916, 0.5017], ["Y", 0.1225, 0.4332, 0.7142], ["Y", 0.4551, 0.2508, 0.5088], ["O", 0.233, 0.5019, 0.4549], ["O", 0.3829, 0.3386, 0.6716], ["O", 0.0175, 0.5126, 0.6672], ["Y", 0.6783, 0.891, 0.5555], ["O", 0.4746, 0.0568, 0.6692], ["Y", 0.4361, 0.5993, 0.4194], ["O", 0.0521, 0.324, 0.2825], ["O", 0.1137, 0.5665, 0.5468], ["O", 0.0963, 0.1731, 0.3536], ["Y", 0.4086, 0.964, 0.582], ["O", 0.8405, 0.4684, 0.8866], ["O", 0.232, 0.1142, 0.8791], ["Y", 0.9721, 0.8082, 0.5512], ["O", 0.6364, 0.3328, 0.4409], ["Y", 0.1899, 0.1004, 0.6554], ["O", 0.5242, 0.0786, 0.5055], ["Y", 0.8908, 0.1072, 0.3093], ["O", 0.0293, 0.8944, 0.6379], ["O", 0.6276, 0.6974, 0.7269], ["O", 0.8495, 0.5245, 0.3894], ["O", 0.509, 0.313, 0.8951], ["O", 0.3355, 0.1628, 0.2991], ["O", 0.7059, 0.4375, 0.7956], ["Si", 0.3852, 0.4459, 0.6259], ["O", 0.5326, 0.5865, 0.6229], ["O", 0.3467, 0.1545, 0.4324], ["Y", 0.5367, 0.121, 0.2915], ["Y", 0.8475, 0.381, 0.3198], ["O", 0.2193, 0.0269, 0.7358], ["O", 0.884, 0.2665, 0.3827], ["Y", 0.3986, 0.0029, 0.7564], ["O", 0.6585, 0.4633, 0.6893], ["O", 0.6059, 0.7011, 0.3609], ["O", 0.632, 0.5903, 0.8429], ["O", 0.3325, 0.5812, 0.7587], ["O", 0.9649, 0.9553, 0.478], ["O", 0.0528, 0.0681, 0.2541], ["Si", 0.1826, 0.7207, 0.5271], ["Y", 0.2674, 0.6973, 0.2949], ["O", 0.0968, 0.7537, 0.4801], ["Y", 0.1092, 0.3715, 0.3885], ["O", 0.9815, 0.2998, 0.5822], ["O", 0.0309, 0.1567, 0.7986], ["Y", 0.4808, 0.3326, 0.3763], ["O", 0.3909, 0.2819, 0.7976], ["O", 0.7446, 0.2861, 0.6466], ["O", 0.8339, 0.1881, 0.8463], ["Y", 0.051, 0.7037, 0.3823], ["O", 0.1851, 0.8089, 0.5842], ["Y", 0.8597, 0.6419, 0.8279], ["O", 0.8147, 0.0705, 0.5017], ["O", 0.6065, 0.7416, 0.4836], ["O", 0.2969, 0.5288, 0.2546], ["Y", 0.5864, 0.8756, 0.3345], ["O", 0.3371, 0.4123, 0.3569], ["Y", 0.6923, 0.8255, 0.8024], ["Y", 0.0702, 0.7333, 0.6707], ["Y", 0.6132, 0.5718, 0.5309], ["O", 0.5658, 0.0547, 0.3803], ["O", 0.7709, 0.775, 0.5767], ["O", 0.0845, 0.785, 0.8264], ["O", 0.4425, 0.8984, 0.2743], ["Y", 0.5462, 0.2784, 0.6422], ["O", 0.0765, 0.2163, 0.666], ["Y", 0.3848, 0.9345, 0.4295], ["Y", 0.7225, 0.1773, 0.4468], ["O", 0.2255, 0.7794, 0.7363], ["O", 0.2735, 0.7192, 0.8354], ["O", 0.5014, 0.7189, 0.8492], ["O", 0.7371, 0.9226, 0.2627], ["O", 0.3518, 0.1278, 0.5879], ["O", 0.7465, 0.1784, 0.2792], ["O", 0.6194, 0.3903, 0.5644], ["Y", 0.2386, 0.2911, 0.2829], ["O", 0.0792, 0.2242, 0.4698], ["O", 0.4449, 0.1002, 0.8426], ["O", 0.8961, 0.6637, 0.7293], ["O", 0.3826, 0.7578, 0.379], ["O", 0.635, 0.1832, 0.7596], ["Y", 0.8896, 0.4369, 0.5826], ["Si", 0.8975, 0.1602, 0.7844], ["O", 0.0885, 0.5423, 0.3482], ["Y", 0.5389, 0.4664, 0.7617], ["Si", 0.9663, 0.169, 0.6153], ["O", 0.0225, 0.0998, 0.5674], ["O", 0.8785, 0.8459, 0.8288], ["O", 0.2255, 0.9209, 0.3764], ["Y", 0.8275, 0.4275, 0.7242], ["O", 0.9134, 0.2774, 0.7408], ["O", 0.8127, 0.0552, 0.6272], ["O", 0.0386, 0.5462, 0.7825], ["Si", 0.7828, 0.4714, 0.452], ["Y", 0.0885, 0.9988, 0.8122], ["O", 0.3407, 0.8006, 0.509], ["O", 0.7797, 0.9762, 0.381], ["O", 0.1119, 0.7509, 0.2841], ["Y", 0.6837, 0.0891, 0.6885], ["Y", 0.7639, 0.6759, 0.6625], ["O", 0.896, 0.6282, 0.6042], ["Y", 0.6699, 0.2658, 0.8445], ["Y", 0.4614, 0.7069, 0.6815], ["Si", 0.3946, 0.7108, 0.8035], ["O", 0.4924, 0.4511, 0.4582], ["Y", 0.1465, 0.9473, 0.2925], ["Si", 0.3805, 0.198, 0.854], ["O", 0.4843, 0.8423, 0.7596], ["O", 0.3514, 0.3878, 0.5616], ["O", 0.7929, 0.6092, 0.4799], ["Si", 0.1477, 0.7023, 0.7958], ["Y", 0.7838, 0.8014, 0.4101], ["O", 0.5329, 0.8739, 0.6208], ["O", 0.6335, 0.3304, 0.3192], ["O", 0.2852, 0.5053, 0.6431], ["Y", 0.1767, 0.414, 0.5343], ["H", 0.3846, 0.5722, 0.2369], ["H", 0.703, 0.9467, 0.2301], ["H", 0.0109, 0.0393, 0.2175], ["H", 0.0857, 0.3993, 0.2568], ["H", 0.5394, 0.4073, 0.8866], ["H", 0.5732, 0.6192, 0.8606], ["H", 0.8964, 0.208, 0.8772], ["H", 0.9231, 0.4794, 0.902]]}, "definitions": "The barrier for holes is the channel's valence edge less the insulator's, and that for electrons is the insulator's conduction edge less the channel's. By our own rule, the glass's valence edge passes over one filled level for every 20 anions, which in oxides usually puts it 0.2 to 0.7 eV under the highest, and with nitrogen can put it further. Its conduction edge passes over up to as many empty levels that are spread over fewer than ten atoms.", "run_times": ["r²SCAN and HSE06 on the channel in our DFT code, 2 runs (3 to 12 atoms): 10 to 58 s each on 16 vCPUs (AMD EPYC).", "melt, quench and vibrations of the glass with PET-MAD, 6 runs (104 atoms): 2,905 to 3,006 s each on 4 vCPUs (AMD EPYC).", "r²SCAN relaxation of the glass in our DFT code, 6 runs (104 atoms): 149 to 583 s each on 16 vCPUs (AMD EPYC, Intel Xeon).", "levels of the glass in our DFT code, once with HSE06 and twice with dielectric-dependent PBE0, 6 runs (104 atoms): 224 to 432 s each on 16 vCPUs (AMD EPYC, Intel Xeon).", "melt and quench of the film with PET-MAD, 16 runs (129 atoms): 1,687 to 2,812 s each on 4 vCPUs (AMD EPYC).", "relaxation of the sheet on the film with PET-MAD and D3, 16 runs (165 atoms): 258 to 658 s each on 4 vCPUs (AMD EPYC, Intel Xeon).", "r²SCAN+rVV10 relaxation of the stack in our DFT code, 16 runs (165 atoms): 58 to 245 s each on 16 vCPUs (AMD EPYC, Intel Xeon)."]}